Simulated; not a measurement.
{"formula": "Ba5Al2S8", "space_group": "Cmce", "property": "relaxed structure and formation energy", "method": {"name": "r²SCAN+rVV10", "program": "dft"}, "notes": ["A learned potential took the relaxation's first steps, and DFT finished it. No distortion of lower symmetry was looked for, except any that an order of spins or orbitals brings, so the crystal may be unstable against one.", "The hull is built from a list of measured and predicted phases of these elements, in the same method. Most of those were relaxed by a learned potential and then loosely by DFT, which in a few left the potential's cell as it was.", "A label such as Ba1 counts that element's sites, in the structure's order.", "The formation energy is relative to bcc Ba, fcc Al and orthorhombic S₈.", "Our list of phases has no other structure of this formula, so none was compared.", "The gap in r²SCAN+rVV10 is typically 20 to 30% too narrow, by our tests."], "values": {"formation_energy_eV_per_atom": -2.154, "energy_above_hull_meV_per_atom": 0, "cohesive_energy_eV_per_atom": 5.04, "band_gap_eV": 3.03, "gap_is_direct": true, "least_direct_gap_eV": 3.03, "density_g_per_cm3": 4.13, "volume_Å3_per_atom": 26.74, "magnetic_order": "none", "dimensions_of_bonding": 3, "is_polar": false, "nearest_neighbours_Å": {"Al–S": 2.23, "Ba–S": 3.01}, "neighbours": {"Ba1": "10 S at 3.42 to 3.60 Å", "Ba2": "8 S at 3.10 to 3.63 Å", "Ba3": "8 S at 3.01 to 3.68 Å and 1 Al at 3.38 Å", "Al1": "4 S (2 at 2.24 and 2 at 2.25 Å) [AlS₄ tetrahedron, angles 103 to 113°]", "Al2": "4 S (2 at 2.23, 1 at 2.31 and 1 at 2.32 Å) [AlS₄ tetrahedron, angles 102 to 134°]", "S1": "1 Al at 2.32 Å and 6 Ba (2 at 3.23, 2 at 3.29 and 2 at 3.63 Å)", "S2": "1 Al at 2.31 Å and 6 Ba (2 at 3.23, 2 at 3.24 and 2 at 3.68 Å)", "S3, S4 and S5": "1 Al at 2.23 to 2.25 Å and 5 Ba at 3.01 to 3.60 Å"}, "shortest_distances_of_other_pairs_Å": {"Ba–Ba": 3.73}, "lowest_mixture_of_other_formulas": [{"formula": "Ba4Al2S7", "space_group": "P2_1/m", "share_of_atoms": 0.867, "formation_energy_eV_per_atom": -2.089, "structure_is_by_analogy": true}, {"formula": "BaS", "space_group": "Fm-3m", "share_of_atoms": 0.133, "formation_energy_eV_per_atom": -2.448, "structure_is_from": "the Materials Project"}], "energy_above_that_mixture_meV_per_atom": -17}, "structure": {"cell": {"a": 22.409, "b": 12.087, "c": 11.847}, "sites": [["Ba", "8e", 0.25, 0.2439, 0.25], ["Ba", "16g", 0.0978, 0.1599, 0.5057], ["Ba", "16g", 0.1018, 0.007, 0.8428], ["Al", "8d", 0.2504, 0, 0], ["Al", "8f", 0, 0.1863, 0.2322], ["S", "8f", 0, 0.0305, 0.346], ["S", "8f", 0, 0.1455, 0.042], ["S", "16g", 0.0914, 0.2461, 0.7578], ["S", "16g", 0.1877, 0.0005, 0.648], ["S", "16g", 0.1891, 0.1474, 0.0042]], "relaxed_in": "r²SCAN+rVV10", "before_relaxation": {"source": "a guess, made by putting other elements into another crystal's structure, and relaxing or resizing it with learned potentials", "space_group": "Cmce", "cell": {"a": 22.513, "b": 12.212, "c": 11.96}, "sites": [["Ba", "8e", 0.25, 0.2444, 0.25], ["Ba", "16g", 0.0979, 0.1621, 0.506], ["Ba", "16g", 0.1024, 0.0046, 0.8408], ["Al", "8d", 0.2506, 0, 0], ["Al", "8f", 0, 0.1874, 0.2339], ["S", "8f", 0, 0.0348, 0.3471], ["S", "8f", 0, 0.145, 0.0468], ["S", "16g", 0.0909, 0.2436, 0.759], ["S", "16g", 0.1876, 0.0001, 0.6465], ["S", "16g", 0.1895, 0.1461, 0.0047]]}}, "notes_on_the_results": {"notes": ["Through its 10 S, Ba1 shares faces with 8 Ba, edges with 4 Ba and 4 Al, and corners with 8 Ba and 2 Al. Through its 8 S, Ba2 shares faces with 8 Ba, edges with 1 Ba and 3 Al, and corners with 8 Ba and 2 Al. Through its 8 S, Ba3 shares faces with 8 Ba and 1 Al, edges with 1 Ba and 1 Al, and corners with 8 Ba and 3 Al. Through its 4 S, Al1 shares edges with 8 Ba, and corners with 4 Ba. Through its 4 S, Al2 shares faces with 2 Ba, edges with 4 Ba, and corners with 8 Ba.", "The relaxed crystal is itself among the listed phases, one built by analogy with a form of Ba₅Ga₂S₈.", "No moments survive from a start with parallel spins.", "The band gap is direct, at the zone-boundary point k = (1, 0, 0). Here k is in the reciprocal axes of the conventional cell."], "on_the_method": {"known_error": "On compounds with a large volume per atom in our tests, it missed measured formation enthalpies by 0.06 eV per atom and volumes by 1.7% on average. Its competing phases and elements may have used any of our builds. Put on one zero, their energies agreed within 0.13 meV per atom in nine of ten, but about one magnetic run in fifty ended in another state."}}, "run_times": {"relaxation_and_ground_state": ["The learned potential PET-MAD, first guess at the structure, which DFT may not use (60 atoms): 9 s on 4 vCPUs (AMD EPYC).", "r²SCAN+rVV10 single point, 2 runs (60 atoms): 28 s (6 k-points, spin-polarised) and 31 s (36 k-points) on 16 vCPUs (Intel Xeon).", "r²SCAN+rVV10 relaxation (60 atoms, 6 k-points, 5 steps): 32 s on 16 vCPUs (Intel Xeon).", "r²SCAN+rVV10 single point with band energies, 2 runs (60 atoms, 6 k-points): 30 s (bands at 9 k-points) and 61 s (bands at 26 k-points) on 16 vCPUs (Intel Xeon).", "Together these used 49 vCPU-minutes."]}}